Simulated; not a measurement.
{"formula": "Rb3HBrCl", "space_group": "P2_1/m", "property": "spin–orbit splittings at the band edges", "method": {"name": "r²SCAN with spin–orbit coupling", "program": "dft", "known_error": "In our tests on 11 semiconductors with no atom heavier than tellurium, r²SCAN's split-off energies were typically 5% under the measured ones (in Carrier and Wei, arXiv:cond-mat/0403409), while its gaps are usually too narrow, and its spin splittings have had only one test against measurement (Sakano et al., arXiv:1205.3005)."}, "notes": ["The bands, and so the gap, were made self-consistent with spin–orbit coupling, with no atom moved.", "The crystal has an inversion, which with time reversal keeps every level twofold, so no band's spins are split.", "Coordinates of k are in the reciprocal axes of the conventional cell.", "The remaining notes are on the crystal's structure and ground state.", "The gap in r²SCAN+rVV10 is typically 20 to 30% too narrow, by our tests."], "structure": {"cell": {"a": 7.871, "b": 4.536, "c": 11.692, "beta": 101.97}, "sites": [["Rb", "2e", 0.0436, 0.25, 0.1717], ["Rb", "2e", 0.223, 0.25, 0.5161], ["Rb", "2e", 0.5622, 0.25, 0.1746], ["H", "2e", 0.8699, 0.25, 0.3609], ["Br", "2e", 0.6508, 0.25, 0.683], ["Cl", "2e", 0.2366, 0.25, 0.9496]], "relaxed_in": "r²SCAN+rVV10", "starting_structure": "a calculated one from the Alexandria database"}, "values": {"r²SCAN_gap_without_the_coupling_eV": 3.79, "r²SCAN_gap_with_the_coupling_eV": 3.79, "valence_top_at": "near k = (0, 0.42, 0)", "conduction_bottom_at": "near k = (0.16, 0, −0.22)", "valence_spin_splitting_meV": 0, "valence_spin_splitting_coefficient_α_eV_Å": 0, "conduction_spin_splitting_meV": 0, "conduction_spin_splitting_coefficient_α_eV_Å": 0}, "ground_state": {"method": "r²SCAN+rVV10", "program": "dft", "energy_above_hull_meV_per_atom": 23, "magnetic_order": "none"}, "notes_on_the_results": {"notes": ["Without the coupling, neither edge is a threefold level that lies clear of the other bands, so no split-off energy is given."]}, "run_times": {"this_property": ["r²SCAN single point, 2 runs (12 atoms): 11 s (24 k-points) and 15 s (96 k-points) on 4 vCPUs (Intel Xeon).", "r²SCAN single point with band energies (12 atoms, 24 k-points, bands at 70 k-points): 14 s on 16 vCPUs (Intel Xeon).", "r²SCAN single point with band energies, 2 runs (12 atoms, 24 k-points): 16 s (bands at 30 k-points) and 27 s (bands at 38 k-points) on 4 vCPUs (Intel Xeon).", "r²SCAN+SOC single point with band energies (12 atoms, 24 k-points, with a search for the band edges over many further k-points): 14 s on 16 vCPUs (Intel Xeon).", "Together these used 12 vCPU-minutes."]}}